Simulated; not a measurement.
{"formula": "Mg14NiSn", "space_group": "P-6m2", "property": "electric field gradients and quadrupole couplings", "method": {"name": "r²SCAN", "program": "our DFT code", "known_error": "In our tests on 74 crystals, 83 quadrupole couplings of various elements lay typically 10% from the measured ones, and within 25% four times in five, though small ones can be far off."}, "notes": ["The gradients are for atoms at rest. Vzz is the tensor's principal value of largest size. A coupling is the size of eQVzz/h, for the isotope's tabulated quadrupole moment Q (Stone, IAEA, INDC(NDS)-0833, 2021). A site's number counts its element's sites in the structure's order.", "Spin–orbit coupling is left out, which can move the gradients at and beside Sn. In our tests it moved some heavy elements' by next to nothing, and Bi's in Bi₂Se₃ by over half.", "The gradient at Ni is less sure than the known error says. In our repeats of gradients over 0.3 × 10²¹ V/m² that passed our other checks, our DFT code's and VASP's sizes differed by over a quarter at 17 of 48 sites of Ni and 12 of 44 of Ir, against 4% of all others."], "caution": "Some of these results are doubtful; see the notes after them.", "structure": {"cell": {"a": 6.249, "c": 10.006}, "sites": [["Mg", "2g", 0, 0, 0.252], ["Mg", "3j", 0.836, 0.164, 0], ["Mg", "3k", 0.8322, 0.1678, 0.5], ["Mg", "6n", 0.4955, 0.5045, 0.2359], ["Ni", "1c", "1/3", "2/3", 0], ["Sn", "1d", "1/3", "2/3", 0.5]], "relaxed_in": "r²SCAN", "starting_structure": "a calculated one from the Alexandria database"}, "values": {"sites": {"Mg1": {"Vzz_1e21_V_per_m2": 0.04, "asymmetry": 0.0, "Vzz_axis": "along c", "isotope": "25Mg", "quadrupole_coupling_size_MHz": 0.193, "highest_NQR_line_MHz": 0.058}, "Mg2": {"Vzz_1e21_V_per_m2": 0.25, "asymmetry": 0.58, "Vzz_axis": "along c", "isotope": "25Mg", "quadrupole_coupling_size_MHz": 1.2, "highest_NQR_line_MHz": 0.34}, "Mg3": {"Vzz_1e21_V_per_m2": 0.5, "asymmetry": 0.58, "Vzz_axis": "at right angles to c (towards a neighbouring Sn)", "isotope": "25Mg", "quadrupole_coupling_size_MHz": 2.4, "highest_NQR_line_MHz": 0.68}, "Mg4": {"Vzz_1e21_V_per_m2": 0.52, "asymmetry": 0.68, "Vzz_axis": "towards a neighbouring Sn", "isotope": "25Mg", "quadrupole_coupling_size_MHz": 2.49, "highest_NQR_line_MHz": 0.694}, "Ni": {"Vzz_1e21_V_per_m2": 0.67, "asymmetry": 0.0, "isotope": "61Ni", "quadrupole_coupling_size_MHz": 2.61, "highest_NQR_line_MHz": 1.3}, "Sn": {"Vzz_1e21_V_per_m2": null}}}, "ground_state": {"method": "r²SCAN", "program": "our DFT code", "energy_above_hull_meV_per_atom": 76, "magnetic_order": "none"}, "notes_on_the_results": {"notes": ["In 10²¹ V/m², Vzz comes out as +1.44 (asymmetry 0.00) at Sn. That isn't given as a value, since it changes much with the k-points.", "At Mg1, a coarser mesh of k-points changes the gradient by 90%.", "At Mg2, a coarser mesh of k-points changes the gradient by 8%.", "At Mg3, a coarser mesh of k-points changes the gradient by 6%.", "At Ni, a coarser mesh of k-points may change the gradient by up to a quarter, or by 0.04 × 10²¹ V/m² where it is small."]}, "run_times": {"this_property": ["Our DFT code, r²SCAN single point with electric field gradients (16 atoms, 700 k-points): 28 s on 16 vCPUs (Intel Xeon).", "Our DFT code, r²SCAN single point with electric field gradients (16 atoms, 320 k-points): 1.7 min on 4 vCPUs (Intel Xeon).", "Together these used 14 vCPU-minutes."]}}